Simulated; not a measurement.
{"formula": "MgTe", "space_group": "P6_3mc", "property": "large polarons", "method": {"name": "r²SCAN+rVV10, by Fröhlich's model and Feynman's solution of it, from the band masses, the Born charges and the vibrations at Γ, with the response to a field in r²SCAN", "program": "dft", "known_error": "In our tests on six simple semiconductors and halides, the electrons' coupling lay within 20% of the value that follows from measurements in five (listed by Devreese, arXiv:cond-mat/0004497) and was half of it in CuCl (whose measured phonon we took from memory), and holes, edges of d or f bands and compounds of Pb, Bi or Po weren't tested."}, "notes": ["Spin–orbit coupling is left out. Where the edge is made of the p, d or f levels of Te, it can change a mass severalfold, and the other values change with the mass.", "Masses are in electron masses, at the polar phonons' energy from each band edge, and α is the Fröhlich coupling. The model leaves out short-range forces, which can trap a carrier whatever its α.", "The remaining notes are on the crystal's structure and ground state.", "The gap in r²SCAN+rVV10 is typically 20 to 30% too narrow, by our tests.", "With spin–orbit coupling a gap in r²SCAN+rVV10 is usually too narrow, so it needn't be nearer the real one than the gap without."], "values": {"electron_frohlich_coupling": 0.54, "electron_polaron_binding_meV": 20, "electron_polaron_mass_m_e": 0.21, "hole_frohlich_coupling": 1.31, "hole_polaron_binding_meV": 48, "hole_polaron_mass_m_e": 2.0, "mean_longitudinal_polar_phonon_meV": 36}, "structure": {"cell": {"a": 4.559, "c": 7.426}, "sites": [["Mg", "2b", "1/3", "2/3", 0], ["Te", "2b", "1/3", "2/3", 0.3762]], "relaxed_in": "r²SCAN+rVV10", "starting_structure": "a measured one from the Crystallography Open Database"}, "ground_state": {"method": "r²SCAN+rVV10", "program": "dft", "energy_above_hull_meV_per_atom": 0, "magnetic_order": "none"}, "notes_on_the_results": {"notes": ["ε∞ is 4.96 and ε₀ is 7.23, and 1/ε∞ − 1/ε₀, as a mean over directions, is 0.0634. The longitudinal polar modes that screen most lie at about 36 meV.", "Electrons, at Γ: the conductivity mass is 0.19, and α uses ⟨√m⟩² = 0.19. Summed over the polar modes, α is 0.54, and with a mean phonon of 36 meV the length √(ħ/2mω) is 23.4 Å. The polaron is bound by 19.6 meV, and its mass is 0.21.", "Holes, at Γ: the conductivity mass is 1.6, and α uses ⟨√m⟩² = 1.1, over 3 bands. Summed over the polar modes, α is 1.31, and with a mean phonon of 36 meV the length √(ħ/2mω) is 9.7 Å. The polaron is bound by 48.1 meV, and its mass is 2.0. By direction and band, the masses run from about 0.19 to 2.2 or more, so one mass stands for them only roughly."]}, "run_times": {"this_property": ["r²SCAN+rVV10 finite-difference Γ-point phonons with their ground state (4 atoms, 75 k-points): 57 s on 4 vCPUs (AMD EPYC).", "r²SCAN DFPT permittivity and Born charges with their ground state (4 atoms, 75 k-points, 600-point k-mesh for the field's response in a reduced basis): 2.5 min on 4 vCPUs (Intel Xeon).", "r²SCAN+rVV10 single point with band energies (4 atoms, 75 k-points, bands at 42 k-points): 5 s on 4 vCPUs (AMD EPYC).", "Together these used 14 vCPU-minutes."]}}